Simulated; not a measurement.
{"formula": "Sc2AlF9", "space_group": "P-3m1", "property": "Seebeck coefficient against doping and temperature", "of": {"carriers": "holes"}, "method": {"name": "Boltzmann equation at a constant relaxation time, on r²SCAN's bands with spin–orbit coupling", "program": "The DFT code and BoltzTraP2 26.3.1", "known_error": "In our only tests with gaps over 1 eV in r²SCAN, on three oxides and TiCoSb, whose gaps reach 2.2 eV, it fell short of all 14 measured coefficients, typically by a third."}, "notes": ["BoltzTraP2 interpolated the bands from 207 k-points that symmetry leaves distinct, and misses further points near the edges by about 1 meV.", "Each mass is that of one parabolic band with as many holes and the same conductivity or Seebeck coefficient.", "The values without an axis are for grains of all orientations side by side.", "While one sign of carrier conducts, the coefficient depends on how the relaxation time changes with energy, and not on its length. The second set of values has scattering in proportion to the density of states, which in doped crystals missed measurements by more, nearly always falling short, and sometimes had the wrong sign.", "Doping only moves the Fermi level in the static crystal's bands, which is crude at 10²¹ per cm³. Phonon drag and polarons are left out, and whether the crystal can be so doped or so heated isn't calculated.", "The remaining notes are on the crystal's structure and ground state.", "The gap of a halide in r²SCAN is typically 25 to 35% too narrow, by our tests."], "caution": "Some of these results are doubtful; see the notes after them.", "structure": {"cell": {"a": 5.486, "c": 6.748}, "sites": [["Sc", "2d", "1/3", "2/3", 0.3188], ["Al", "1a", 0, 0, 0], ["F", "3f", 0.5, 0, 0.5], ["F", "6i", 0.1561, 0.8439, 0.1531]], "relaxed_in": "r²SCAN", "starting_structure": "a calculated one, made by putting other elements into a structure from the Materials Project or the Crystallography Open Database and relaxing it with the learned potential PET-OMat"}, "values": {"net_doping_per_cm3": [1e+18, 1e+19, 1e+20, 1e+21], "seebeck_coefficient_microvolt_per_K": {"300 K": [815, 617, 419, 220], "600 K": [864, 666, 468, 268], "900 K": [893, 695, 497, 298]}, "seebeck_coefficient_with_scattering_by_density_of_states_microvolt_per_K": {"300 K": [795, 596, 399, 208], "600 K": [856, 658, 459, 261], "900 K": [886, 688, 489, 291]}, "seebeck_coefficient_by_axis_microvolt_per_K": {"a": {"300 K": [816, 618, 420, 222], "600 K": [867, 669, 471, 272], "900 K": [897, 699, 500, 302]}, "c": {"300 K": [813, 615, 416, 218], "600 K": [858, 659, 461, 261], "900 K": [885, 687, 489, 290]}}, "conductivity_over_relaxation_time_1e18_per_ohm_m_s": {"300 K": [0.007, 0.07, 0.7, 7.0], "600 K": [0.0062, 0.062, 0.62, 6.1], "900 K": [0.0055, 0.055, 0.54, 5.4]}, "conductivity_over_relaxation_time_by_axis_1e18_per_ohm_m_s": {"a": {"300 K": [0.0072, 0.072, 0.72, 7.1], "600 K": [0.0064, 0.064, 0.64, 6.3], "900 K": [0.0057, 0.057, 0.57, 5.6]}, "c": {"300 K": [0.0068, 0.068, 0.68, 6.7], "600 K": [0.0058, 0.058, 0.58, 5.7], "900 K": [0.0049, 0.049, 0.49, 4.8]}}, "fermi_level_below_the_valence_band_top_eV": {"300 K": [-0.18, -0.12, -0.06, 0.0], "600 K": [-0.41, -0.3, -0.18, -0.05], "900 K": [-0.66, -0.48, -0.3, -0.12]}, "conductivity_mass_in_electron_masses": {"300 K": [4.0, 4.0, 4.0, 4.0], "600 K": [4.5, 4.5, 4.5, 4.6], "900 K": [5.2, 5.2, 5.2, 5.3]}, "seebeck_mass_in_electron_masses": {"300 K": [12, 12, 12, 11], "600 K": [8.8, 8.8, 8.8, 8.5], "900 K": [7.4, 7.4, 7.4, 7.2]}, "highest_power_factor_over_relaxation_time_1e10_W_per_m_K2_s": {"300 K": 34, "600 K": 44, "900 K": 48}, "doping_at_that_power_factor_per_cm3": {"300 K": 1e+21, "600 K": 1e+21, "900 K": 1e+21}, "seebeck_coefficient_at_that_power_factor_microvolt_per_K": {"300 K": 220, "600 K": 268, "900 K": 298}, "gap_of_these_bands_eV": 7.12}, "ground_state": {"method": "r²SCAN", "program": "dft", "energy_above_hull_meV_per_atom": 6, "magnetic_order": "none"}, "notes_on_the_results": {"notes": ["The bands have a gap of 7.12 eV, against a gap of 7.14 eV without spin–orbit coupling.", "Within 0.3 eV of their top, the valence bands have maxima at A (one valley, shared by 2 bands), at A (one valley, 0.03 eV lower) and at Γ (one valley, 0.23 eV lower). Valleys with a barrier of under 15 meV between them count as one.", "The highest power factor is sought among the dopings of 10¹⁷ to 10²¹ per cm³ that give the coefficient the carriers' own sign, and leave the Fermi level within 0.5 eV of the gap. At 300, 600 and 900 K it is still rising at one of those limits."]}, "run_times": {"this_property": ["r²SCAN+SOC single point with band energies, 2 runs (12 atoms, 72 k-points): 9 s (bands at 38 k-points) and 29 s (bands at 209 k-points) on 16 vCPUs (AMD EPYC).", "BoltzTraP2, band interpolation and Boltzmann transport (12 atoms, 20 bands, 207 irreducible k-points): 7 s on 4 vCPUs (Intel Xeon).", "BoltzTraP2, band interpolation and search for valleys (12 atoms, 20 bands, 207 irreducible k-points): 2 s on 4 vCPUs (Intel Xeon).", "Together these used 11 vCPU-minutes."]}}